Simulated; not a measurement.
{"formula": "Sr2Ga3Si2", "space_group": "C2/m", "property": "relaxed structure and formation energy", "method": {"name": "r²SCAN", "program": "dft", "known_error": "On alloys and other crystals with few anions or none in our tests, it missed measured formation enthalpies by 0.05 eV per atom and volumes by 1.5% on average. Its competing phases and elements may have used any of our builds. Put on one zero, their energies agreed within 0.13 meV per atom in nine of ten, but about one magnetic run in fifty ended in another state."}, "notes": ["A learned potential took the relaxation's first steps, and DFT finished it. No distortion of lower symmetry was looked for, except any that an order of spins or orbitals brings, so the crystal may be unstable against one.", "The hull is built from a list of measured and predicted phases of these elements, in the same method. Most of those were relaxed by a learned potential and then loosely by DFT, which in a few left the potential's cell as it was.", "The states at the Fermi level are averaged over about 0.1 eV.", "A label such as Ga1 counts that element's sites, in the structure's order.", "The formation energy is relative to fcc Sr (ferromagnetic in r²SCAN, unlike the real metal; the moments lower that metal by about 8 meV per Sr atom), α-Ga and diamond Si.", "Our list of phases has no other structure of this formula, so none was compared."], "values": {"formation_energy_eV_per_atom": -0.393, "energy_above_hull_meV_per_atom": 128, "cohesive_energy_eV_per_atom": 3.46, "band_gap_eV": 0.0, "states_at_fermi_level_per_eV_per_atom": 0.35, "unenhanced_sommerfeld_coefficient_mJ_per_K2_per_mol_of_atoms": 0.82, "density_g_per_cm3": 4.47, "volume_Å3_per_atom": 23.38, "magnetic_order": "none", "dimensions_of_bonding": 3, "is_polar": false, "nearest_neighbours_Å": {"Si–Si": 2.37, "Ga–Si": 2.52, "Sr–Si": 3.22}, "neighbours": {"Sr": "5 Si (2 at 3.22, 2 at 3.38 and 1 at 3.51 Å) and 7 Ga at 3.23 to 3.61 Å", "Ga1": "2 Si at 2.52 Å (180° apart), 4 Ga at 2.77 Å and 4 Sr at 3.55 Å", "Ga2": "2 Si at 2.55 Å, 2 Ga at 2.77 Å and 5 Sr at 3.23 to 3.61 Å", "Si": "1 Si at 2.37 Å, 3 Ga (1 at 2.52 and 2 at 2.55 Å) and 5 Sr (2 at 3.22, 2 at 3.38 and 1 at 3.51 Å)"}, "lowest_mixture_of_other_formulas": [{"formula": "Sr2Ga3Si", "space_group": "Fmmm", "share_of_atoms": 0.857, "formation_energy_eV_per_atom": -0.607, "structure_is_from": "OQMD"}, {"formula": "Si", "share_of_atoms": 0.143}], "energy_above_that_mixture_meV_per_atom": 128}, "structure": {"cell": {"a": 12.076, "b": 4.096, "c": 6.705, "beta": 99.31}, "sites": [["Sr", "4i", 0.3356, 0, 0.2709], ["Ga", "2a", 0, 0, 0], ["Ga", "4i", 0.3739, 0, 0.7984], ["Si", "4i", 0.0605, 0, 0.3774]], "relaxed_in": "r²SCAN", "before_relaxation": {"source": "a calculated one from the Alexandria database", "space_group": "C2/m", "cell": {"a": 11.969, "b": 4.189, "c": 6.727, "beta": 99.09}, "sites": [["Sr", "4i", 0.3378, 0, 0.2738], ["Ga", "2a", 0, 0, 0], ["Ga", "4i", 0.3715, 0, 0.7992], ["Si", "4i", 0.0635, 0, 0.3801]]}}, "notes_on_the_results": {"notes": ["No moments survive from a start with parallel spins."]}, "run_times": {"relaxation_and_ground_state": ["The learned potential PET-MAD, first guess at the structure, which DFT may not use (7 atoms): 16 s on 4 vCPUs (AMD EPYC).", "r²SCAN single point, 3 runs (7 atoms): from 8 s (216 k-points, light settings) to 14 s (216 k-points, spin-polarised, light settings) on 4 vCPUs (AMD EPYC), summing to 32 s.", "r²SCAN single point (7 atoms, 576 k-points): 8 s on 16 vCPUs (AMD EPYC).", "r²SCAN relaxation (7 atoms, 270 k-points, 6 steps): 7 s on 16 vCPUs (AMD EPYC).", "r²SCAN single point with band energies (7 atoms, 288 k-points, bands at 424 k-points): 9 s on 16 vCPUs (AMD EPYC).", "Together these used 9.6 vCPU-minutes."]}}